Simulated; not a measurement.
{"formula": "Rb2Na2IrO4", "space_group": "P2_1/c", "property": "refractive index and optical absorption", "method": {"name": "r²SCAN by independent particles, moved to HSE06's gap, without excitons, local fields, phonons or spin–orbit coupling", "program": "dft", "known_error": "We have no test on magnets, and in our tests on 54 other crystals with direct gaps over 1.2 eV, it missed the refractive index measured below the gap by 3% on average."}, "notes": ["Spin–orbit coupling, which is left out, may change the gap and this spectrum.", "The onsets share the error of HSE06's gap. In our one test on a magnet of a 4d or 5d metal HSE06's gap was about 2 eV wider than the measured one, and in 44 magnetic insulators of 3d metals it missed by 0.7 eV on average.", "The remaining notes are on the crystal's structure and ground state.", "With spin–orbit coupling a gap in r²SCAN is usually too narrow, so it needn't be nearer the real one than the gap without.", "The magnetic orders were compared without spin–orbit coupling, which is strong on Ir, and can change which is lowest.", "r²SCAN can choose the wrong magnetic order, or give one to a crystal that really has none."], "caution": "Some of these results are doubtful; see the notes after them.", "values": {"refractive_index_at_long_wavelengths": 1.92, "electronic_permittivity": 3.68, "refractive_index_at_589_nm": 2.02, "refractive_index_at_589_nm_by_polarisation": {"at 3° from c": 1.96, "along b": 1.99, "nearly perpendicular to the bc plane": 2.12}, "birefringence_at_long_wavelengths": 0.134, "birefringence_at_589_nm": 0.154, "abbe_number": null, "onset_of_direct_absorption_at_1_per_μm_eV": 2.53, "onset_above_band_gap_eV": 0.01, "onset_of_direct_absorption_at_10_per_μm_eV": 3.0, "direct_absorption_at_589_nm_per_μm": 0, "efficiency_of_an_ideal_solar_cell_0.5_μm_thick_by_direct_absorption_percent": 8.0}, "structure": {"cell": {"a": 6.276, "b": 10.962, "c": 9.789, "beta": 115.68}, "sites": [["Rb", "4e", 0.1472, 0.1325, 0.2723], ["Rb", "4e", 0.1763, 0.6328, 0.0057], ["Na", "4e", 0.0642, 0.1095, 0.9113], ["Na", "4e", 0.4417, 0.6115, 0.4096], ["Ir", "4e", 0.4913, 0.1332, 0.7375], ["O", "4e", 0.2317, 0.0479, 0.746], ["O", "4e", 0.2465, 0.7214, 0.7631], ["O", "4e", 0.2832, 0.2284, 0.5689], ["O", "4e", 0.2915, 0.5445, 0.5869]], "relaxed_in": "r²SCAN", "starting_structure": "a calculated one from the Materials Project"}, "ground_state": {"method": "r²SCAN", "program": "dft", "energy_above_hull_meV_per_atom": 0, "magnetic_order": "antiferromagnetic"}, "notes_on_the_results": {"notes": ["Every transition is moved up by 1.33 eV, which makes the least direct gap 2.53 eV, as in HSE06. That is also its band gap.", "The transition across r²SCAN's least direct gap is forbidden or nearly so: its Kane energy 2|p|²/m is under 0.01 eV. The first transition at that point whose mean Kane energy is 1 eV or more lies 1.64 eV higher.", "The polarisations' onsets lie close together: their spread, from where one reaches 1 per μm to where all do, is 0.04 eV.", "Up to 10 eV, the mean ε₂, smoothed by 0.1 eV, has 10 peaks, of which the lowest in energy and the most prominent are 0.54 at 2.6 eV, 6.1 at 4.2 eV, 5.2 at 4.7 eV and 4.0 at 5.3 eV.", "The mean index rises by 0.2327 from 656 to 486 nm, for an Abbe number of 4.4, which doesn't count, since the crystal absorbs at or near those wavelengths.", "Sunlight (AM1.5G) offers 5.9 mA/cm² above the band gap of 2.53 eV, of which a film 500 nm thick on a mirror, with no reflection at its front, absorbs 3.9. With only the radiative loss of a perfect absorber with that gap, a film's efficiency would be 8.0%. That is as uncertain as the absorption near the edge.", "The shift exceeds the gap that it corrects, so the strength of the absorption near the edge is uncertain. Where that absorption is strong, the index is uncertain too, even at long wavelengths. In a magnet one shift for all transitions is crude, and those within an ion's own shell, which colour many such crystals, are missing. If p, d or f levels of Ir form a band edge, spin–orbit coupling mixes them, which can brighten a weak or forbidden transition, though not one that parity forbids.", "The remaining notes are on the crystal's structure and ground state.", "The ground state's band edges weren't searched for again with spin–orbit coupling, so its gap with that may be too wide.", "Without a U, the gap in r²SCAN of a compound with moments on an open d shell can be several times too narrow."]}, "run_times": {"this_property": ["HSE06 single point with band energies (72 atoms, 4 k-points, bands at 2 k-points, spin-polarised): 73 s on 32 vCPUs (AMD EPYC).", "r²SCAN single point with independent-particle optics (72 atoms, 36 k-points, 591 bands, k·p interpolation between the k-points, spin-polarised): 4.3 min on 16 vCPUs (AMD EPYC).", "r²SCAN single point with independent-particle optics (72 atoms, 36 k-points, 1 k-point for the optics, 135 empty bands, spin-polarised): 2.1 min on 16 vCPUs (AMD EPYC).", "Together these used 2.4 vCPU-hours."]}}